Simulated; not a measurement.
{"formula": "MgCoIrSn", "space_group": "F-43m", "property": "altermagnetism and spin splitting", "method": {"name": "r²SCAN", "program": "dft", "known_error": "Its classing of a given order agreed with a second analysis for all 137 antiferromagnets in our tests, so it is as sure as the calculated order and structure."}, "notes": ["The values leave out spin–orbit coupling.", "The remaining notes are on the crystal's structure and ground state.", "r²SCAN puts the magnetic metals Cr, Fe and Co too low in energy beside many of their compounds, so one that has been made can seem unstable, most of all where that element is among its competing phases.", "r²SCAN can give a metal moments that are too large, or that the real one lacks, and can choose the wrong order."], "caution": "The crystal's structure or ground state is in some doubt; see the notes after the results.", "structure": {"cell": {"a": 6.252}, "sites": [["Mg", "4a", 0, 0, 0], ["Co", "4c", 0.25, 0.25, 0.25], ["Ir", "4d", 0.75, 0.75, 0.75], ["Sn", "4b", 0.5, 0.5, 0.5]], "relaxed_in": "r²SCAN", "starting_structure": "a calculated one from the Open Quantum Materials Database"}, "values": {"is_altermagnet": false, "largest_spin_moment_within_a_sphere_μB": 1.45}, "ground_state": {"method": "r²SCAN", "program": "dft", "energy_above_hull_meV_per_atom": 82, "magnetic_order": "antiferromagnetic"}, "notes_on_the_results": {"notes": ["In the calculated order, spins are opposed in 2/3 of the Co–Co pairs at 4.42 Å and in 1/3 at 6.25 Å. The real crystal's pattern can be another.", "It isn't an altermagnet, since a translation takes one spin's atoms to the other's, which makes the two spins' bands the same at every k-point. None of the orders that were searched is one.", "The remaining notes are on the crystal's structure and ground state.", "In its magnetic order, a distortion strains the crystal by up to 1.8%, which is averaged out in the structure that is given."]}}